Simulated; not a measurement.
{"formula": "GeS2", "space_group": "P4_2/nmc", "property": "point defect", "of": {"defect": "Ge on S's site"}, "method": {"name": "r²SCAN+rVV10 supercell at one k-point, searched from several starting structures in PBEsol, corrected for its size, and set against HSE06's band edges", "program": "VASP 6.6.1, with our DFT code for the band edges and the permittivity, and pydefect 0.10.1 for the correction"}, "notes": ["Charges from 0 to −2 were calculated, in a supercell of 48 atoms whose images lie 9.8 Å apart. There, at one mean-value k-point, away from Γ, VASP relaxed ten defect structures with PBEsol, and then, with r²SCAN+rVV10, the best at each charge that the defect held. A relaxation stops, often at its first step in the second functional, once it is predicted to gain under 4 meV more in the first or 8 meV in the second, and that gain is counted. One that runs out of steps may have up to 50 meV left. The size correction (after Kumagai and Oba) uses a static permittivity of 5.2 to 10.1 by axis.", "The remaining notes are on the crystal's structure and ground state.", "A real form can lie above another if it is made at high pressure or temperature. DFT can also misrank two forms, as r²SCAN puts rutile above anatase, and hcp Co above bcc.", "The gap in r²SCAN+rVV10 is typically 20 to 30% too narrow, by our tests."], "caution": "Some of these results are doubtful; see the notes after them.", "structure": {"origin_choice": 2, "cell": {"a": 3.476, "c": 11.006}, "sites": [["Ge", "2a", 0.75, 0.25, 0.75], ["S", "4d", 0.25, 0.25, 0.1221]], "relaxed_in": "r²SCAN+rVV10", "starting_structure": "a calculated one from the Materials Project"}, "values": {"host_band_gap_eV": 2.26, "stable_charges": [0, -2], "further_charges_may_be_stable": true, "transition_levels": [{"charges": "0/-2", "above_valence_band_eV": 2.26, "below_conduction_band_eV": 0.0}], "formation_energy_with_fermi_level_at_valence_band_top_eV": {"0": 0.6, "-1": 2.88, "-2": 5.12}, "formation_energy_with_fermi_level_in_mid_gap_eV": 0.6, "growth_for_these_energies": {"favours_the_defect": "most", "chemical_potentials_from_elements_at_0_K_eV": {"Ge": 0.0, "S": -0.56}, "in_equilibrium_with": ["elemental Ge"]}, "opposite_growth": {"chemical_potentials_from_elements_at_0_K_eV": {"Ge": -1.12, "S": 0.0}, "in_equilibrium_with": ["elemental S"], "adds_to_formation_energy_eV": 1.68}}, "ground_state": {"method": "r²SCAN+rVV10", "program": "our DFT code", "energy_above_hull_meV_per_atom": 26, "magnetic_order": "none"}, "notes_on_the_results": {"notes": ["Aligned by the mean electrostatic potential, HSE06's valence-band top lies 0.46 eV below r²SCAN+rVV10's, and its conduction-band bottom 0.25 eV above r²SCAN+rVV10's, whose gap is 1.56 eV with the supercell's settings. Unless it is said below, a deep level stays put while those edges move, so its depth changes by that edge's shift.", "The level (0/−2) takes more than one electron at once, but there the charge −1 lies 0.02 eV higher, so near that a negative U isn't shown.", "At a charge of −2, it has 1 S at 2.42 Å and 2 Ge at 2.50 Å, where S had 2 Ge at 2.24 Å, and lies 0.4 Å off the site, and one S atom has moved 1.0 Å towards the defect's site. At a charge of 0, it has 1 S at 2.48 Å and 2 Ge at 2.52 Å, where S had 2 Ge at 2.24 Å, and lies 0.7 Å off the site.", "No run was made at a positive charge, since the search stops where PBEsol shows no level of the defect's own for more holes, so such a state isn't ruled out. That near the conduction-band bottom, and at so high a charge, (0/−2) may not lie in the gap at all, given the error of the correction for the cell's size. Not every starting structure settled in the search for a distortion that traps a hole at a charge of −2, so a lower state at a charge of −1 may have been missed.", "The level (0/−2) lies inside r²SCAN's own conduction band, and would leave the gap if it moved with that edge to HSE06's. Only the nearest neighbours are listed, so longer bonds may be left out.", "The remaining notes are on the crystal's structure and ground state.", "The crystal lies 26 meV per atom above another structure of this formula, a measured one (COD 1528803) in space group I-42d, whose strongest bonds, judged by their lengths, form a three-dimensional network."], "on_the_method": {"known_error": "This sort of defect wasn't checked systematically, but donors' levels deeper than 0.1 eV were 0.4 eV from measured ones on average, and anion vacancies' 0.6 eV; formation energies were 0.5 eV off for Schottky and Frenkel pairs, nearly all in halides, and a like calculation of neutral oxygen vacancies was 0.8 eV off."}}, "run_times": {"this_property": ["Our DFT code, r²SCAN single point, 2 runs (6 atoms): 6 s (64 k-points) and 7 s (288 k-points) on 4 vCPUs (AMD EPYC).", "Our DFT code, r²SCAN single point with band energies, 2 runs (6 atoms, 64 k-points): 7 s (bands at 21 k-points) and 8 s (bands at 67 k-points) on 4 vCPUs (AMD EPYC).", "Our DFT code, HSE06 single point with band energies (6 atoms, 98 k-points, bands at 4 k-points): 30 s on 16 vCPUs (AMD EPYC).", "Our DFT code, r²SCAN single point with band energies (6 atoms, 144 k-points, bands at 4 k-points): 6 s on 4 vCPUs (AMD EPYC).", "Our DFT code, r²SCAN DFPT Γ-point phonons, permittivity and Born charges with their ground state (6 atoms, 128 k-points, 432-point k-mesh for the density and further k-points of its own for the field's response): 29 s on 16 vCPUs (AMD EPYC).", "pydefect, finite-size charge corrections, 9 runs: 2 to 3 s each on 4 vCPUs, summing to 23 s.", "Its runs, timed or not, include those on the perfect crystal, and any on an element, but not those behind its hull of competing phases."]}}